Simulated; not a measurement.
{"material": "Au on AlGaSb₂(001)", "family": "semiconductors under one contact", "design": {"semiconductor": "AlGaSb2", "face": "(001)", "contact": "Au"}, "name": "Au on AlGaSb₂(001)", "semiconductor": "AlGaSb2", "semiconductor_face": "(001)", "contact": "Au", "contact_structure": "fcc", "contact_space_group": "Fm-3m", "spin": "none, so any magnetic order is left out", "terminating_element": null, "segregated_element": null, "method": "Periodic cells of alternating semiconductor and contact, each with two interfaces and its own orientation of the contact, which takes the strain. The learned potential PET-MAD chose each cell's endings and arrangement. Our DFT code then relaxed all but the semiconductor's middle in r²SCAN (PAW, 480 eV). A barrier joins r²SCAN's Fermi level to the bulk's HSE06 band edges through the electrostatic potential in that middle, with spin–orbit coupling in the valence edge. It and the interface energy are means of the cell's two interfaces. The interface energy is against the bulk semiconductor and the strained contact, whose strain energy is the learned potential's, at the chemical potentials given, which are in the middle of any range that is left free, and against the pure element for any added atoms. That with no reservoir has each cell at the potentials that favour it least, of those that the two crystals allow with the difference between the two mixed elements held as given. A relaxation has settled once its forces are under 0.12 eV/Å and the next step promises under 0.03 eV, or once they are under 0.35 eV/Å and two steps have gained under 0.03 eV.", "check_against_measurements": {"summary": "The calculated electron barriers were compared with 84 published values, for cleanly laid metals and a few silicides on 16 semiconductors, and their difference between two semiconductors under one contact was 0.42 eV off (root mean square), or 0.38 eV without two partly finished cases. Diamond, SiC, GaN and ZnO were then set aside, as their barriers had been 0.6 to 1.2 eV off in separate checks of changing the contact, and on the other eleven it was 0.30 eV off, against 0.58 eV for predicting none, with barriers that were 0.16 eV too low on average, and nearly 0.4 eV on ZnS, ZnTe and CdTe. The difference between two contacts on one III–V crystal was worse than predicting none, and so was that between two nitrides or other such compounds on Si or Ge. On Ge, counting a later comparison, six of the seven contacts that were calculated under 0.35 eV measure 0.49 to 0.60. The ordered alloys, InAs, GaSb, AlSb, AlP, BP, BAs, BeTe, CdSe, the polar faces of CdS, compound contacts on any of these but Si and Ge, hole barriers, interface energies and the effect of changing the face are unchecked.", "properties": {"electron barrier": {"bar": "missed, with an error in a change of 0.42 eV, against a bar of 0.40 and 1.50 for predicting no change, once two partly finished cases are counted", "least_change_taken_as_resolved": "0.45 eV"}}, "failed": {"a barrier's change between two contacts on one III–V crystal": "an error in a change of 0.22 eV, against a bar of 0.40 and 0.17 for predicting no change", "a barrier's change between two nitrides or other such compounds on Si or Ge": "an error in a change of 0.36 eV, against a bar of 0.40 and 0.26 for predicting no change"}}, "notes": ["every interface is clean and at 0 K; the search lets the outer 3 to 4 Å of each crystal mix, which for a reactive metal can take up most or all of the contact, as that may be only 11 Å thick", "the search is short and can miss the lowest arrangement, and the barriers have no image lowering or band bending", "the k-mesh is shifted to leave out the zone's centre, so states at a band's very edge aren't sampled; a negative barrier means that the Fermi level lies in the band, and its size is rough", "VASP supplied the band edges' small steps from the k-mesh to the true extrema, and the spin–orbit shift", "the two mixed elements' chemical potentials differ as the energies of formation of AlSb and GaSb do, or as nearly as the contact allows", "AlGaSb₂ is an ordered crystal, which stands for the alloy with equal parts", "a parent compound's calculated gap is 0.2 to 0.4 eV too narrow, so this crystal's is probably narrower than the real alloy's"], "caution": "Some of these results are doubtful; see the notes after them.", "electron_barrier_eV": 0.54, "hole_barrier_eV": 0.31, "hse06_band_gap_eV": 0.85, "interface_energy_J_per_m2": -0.13, "interface_energy_with_no_reservoir_J_per_m2": 0.05, "values_are": "means over the cells", "cells_without_a_result": 0, "barrier_standard_error_eV": 0.07, "barrier_standard_error_is": "from the 0.14 eV by which such a contact's cells usually scatter", "chemical_potentials_against_the_elements_eV": {"Al": -0.3, "Ga": -0.23, "Sb": -0.23, "Au": 0.0}, "cells": [{"contact_face": "(100)", "contact_strains_percent": [5.7, 5.7], "area_angstrom2": 38.0, "formula": "Al13Au25Ga8Sb16", "electron_barrier_eV": 0.52, "hole_barrier_eV": 0.32, "interface_energy_J_per_m2": -0.29, "k_mesh": [4, 4, 1], "largest_force_eV_per_angstrom": 0.085, "relaxation_settled": true, "thickest_mixed_layer_angstrom": 4.1, "contact_atoms": 25, "contact_atoms_over_3.6_angstrom_from_the_semiconductors": 3, "structure_from_the_learned_potential": {"lattice_angstrom": [[4.358, 4.358, 0.0], [-4.358, 4.358, 0.0], [-0.68, -0.576, 39.029]], "species": ["Al", "Al", "Au", "Au", "Au", "Au", "Al", "Au", "Al", "Au", "Au", "Sb", "Sb", "Ga", "Ga", "Sb", "Sb", "Al", "Al", "Sb", "Sb", "Ga", "Ga", "Sb", "Sb", "Al", "Al", "Sb", "Sb", "Ga", "Ga", "Sb", "Sb", "Al", "Al", "Sb", "Sb", "Ga", "Ga", "Sb", "Sb", "Au", "Au", "Al", "Al", "Au", "Au", "Au", "Au", "Al", "Au", "Au", "Au", "Au", "Au", "Au", "Au", "Au", "Au", "Au", "Au", "Au"], "cartesian_positions_angstrom": [[0.553, 0.523, -14.865], [0.54, 4.675, -14.76], [2.784, 3.184, -14.476], [2.069, 6.572, -13.868], [-1.631, 5.002, -13.41], [0.083, 3.163, -12.415], [-0.009, 6.591, -12.266], [0.272, 0.391, -12.194], [2.175, 4.424, -12.261], [2.153, 6.559, -10.879], [-2.161, 6.502, -10.806], [0.005, 6.517, -9.226], [-0.026, 2.193, -9.25], [-0.005, 0.02, -7.709], [0.007, 4.324, -7.686], [2.179, 4.358, -6.152], [-2.179, 4.358, -6.152], [2.179, 2.179, -4.608], [2.179, 6.537, -4.608], [0.0, 6.537, -3.064], [0.0, 2.179, -3.064], [0.0, 0.0, -1.532], [0.0, 4.358, -1.532], [2.179, 4.358, 0.0], [-2.179, 4.358, 0.0], [2.179, 2.179, 1.544], [2.179, 6.537, 1.544], [0.0, 6.537, 3.088], [0.0, 2.179, 3.088], [0.0, 0.0, 4.62], [0.0, 4.358, 4.62], [2.179, 4.358, 6.152], [-2.179, 4.358, 6.152], [2.167, 2.176, 7.702], [2.184, 6.54, 7.685], [0.008, 6.537, 9.222], [-0.016, 2.174, 9.248], [0.04, 4.372, 10.775], [4.283, 4.339, 10.782], [-2.191, 4.403, 12.245], [2.161, 4.287, 12.38], [-2.049, 2.226, 13.741], [2.028, 2.102, 13.97], [-2.17, 4.246, 15.321], [-0.12, 2.159, 15.405], [2.6, 4.559, 15.612], [0.414, 6.853, 15.86], [-2.375, 6.332, 16.873], [-0.103, 4.247, 16.799], [4.312, 4.362, 17.515], [-0.063, 6.432, 18.755], [2.046, 4.342, 18.741], [-2.194, 4.284, 18.83], [-0.103, 2.19, 18.843], [-0.051, 4.325, 20.769], [2.154, 2.182, 20.798], [2.092, 6.532, 20.673], [4.29, 4.29, 20.678], [-0.081, 2.091, 22.683], [-2.243, 4.278, 22.711], [2.143, 4.557, 22.64], [-0.047, 6.476, 22.73]]}, "structure_relaxed_in_r2scan": {"lattice_angstrom": [[4.358, 4.358, 0.0], [-4.358, 4.358, 0.0], [-0.776, -0.597, 39.02]], "species": ["Al", "Al", "Au", "Au", "Au", "Au", "Al", "Au", "Al", "Au", "Au", "Sb", "Sb", "Ga", "Ga", "Sb", "Sb", "Al", "Al", "Sb", "Sb", "Ga", "Ga", "Sb", "Sb", "Al", "Al", "Sb", "Sb", "Ga", "Ga", "Sb", "Sb", "Al", "Al", "Sb", "Sb", "Ga", "Ga", "Sb", "Sb", "Au", "Au", "Al", "Al", "Au", "Au", "Au", "Au", "Al", "Au", "Au", "Au", "Au", "Au", "Au", "Au", "Au", "Au", "Au", "Au", "Au"], "cartesian_positions_angstrom": [[0.616, 0.46, -14.839], [0.589, 4.643, -14.637], [2.844, 3.233, -14.465], [2.004, 6.583, -13.802], [-1.621, 5.024, -13.43], [0.026, 3.185, -12.322], [-0.056, 6.6, -12.257], [0.297, 0.384, -12.228], [2.185, 4.385, -12.204], [2.1, 6.559, -10.842], [-2.211, 6.464, -10.787], [-0.042, 6.504, -9.207], [-0.075, 2.21, -9.23], [-0.004, 0.019, -7.716], [0.009, 4.333, -7.673], [2.179, 4.358, -6.152], [-2.179, 4.358, -6.152], [2.179, 2.179, -4.608], [2.179, 6.537, -4.608], [0.0, 6.537, -3.064], [0.0, 2.179, -3.064], [0.0, 0.0, -1.532], [0.0, 4.358, -1.532], [2.179, 4.358, 0.0], [-2.179, 4.358, 0.0], [2.179, 2.179, 1.544], [2.179, 6.537, 1.544], [0.0, 6.537, 3.088], [0.0, 2.179, 3.088], [0.0, 0.0, 4.62], [0.0, 4.358, 4.62], [2.179, 4.358, 6.152], [-2.179, 4.358, 6.152], [2.166, 2.176, 7.704], [2.186, 6.538, 7.688], [0.009, 6.537, 9.218], [-0.015, 2.169, 9.254], [0.035, 4.373, 10.764], [4.296, 4.332, 10.779], [-2.189, 4.378, 12.225], [2.159, 4.274, 12.334], [-2.01, 2.192, 13.728], [1.946, 2.106, 13.938], [-2.182, 4.246, 15.297], [-0.152, 2.182, 15.449], [2.573, 4.57, 15.646], [0.455, 6.848, 15.861], [-2.366, 6.344, 16.848], [-0.131, 4.284, 16.776], [4.367, 4.394, 17.427], [-0.033, 6.456, 18.728], [2.099, 4.355, 18.69], [-2.194, 4.312, 18.84], [-0.117, 2.192, 18.805], [-0.057, 4.32, 20.761], [2.17, 2.215, 20.781], [2.103, 6.534, 20.659], [4.316, 4.284, 20.706], [-0.068, 2.106, 22.691], [-2.247, 4.268, 22.708], [2.141, 4.57, 22.622], [-0.035, 6.444, 22.725]]}}, {"contact_face": "(100)", "contact_strains_percent": [-0.4, -0.4], "area_angstrom2": 76.0, "formula": "Al23Au62Ga16Sb32", "electron_barrier_eV": 0.52, "hole_barrier_eV": 0.32, "interface_energy_J_per_m2": -0.12, "k_mesh": [4, 4, 1], "largest_force_eV_per_angstrom": 0.053, "relaxation_settled": true, "thickest_mixed_layer_angstrom": 4.7, "contact_atoms": 62, "contact_atoms_over_3.6_angstrom_from_the_semiconductors": 16, "structure_from_the_learned_potential": {"lattice_angstrom": [[8.716, 0.0, 0.0], [0.0, 8.716, 0.0], [0.774, 0.743, 40.862]], "species": ["Al", "Al", "Au", "Au", "Au", "Au", "Au", "Au", "Au", "Au", "Au", "Al", "Al", "Au", "Al", "Al", "Au", "Au", "Au", "Au", "Au", "Au", "Au", "Au", "Sb", "Sb", "Sb", "Sb", "Ga", "Ga", "Ga", "Ga", "Sb", "Sb", "Sb", "Sb", "Al", "Al", "Al", "Al", "Sb", "Sb", "Sb", "Sb", "Ga", "Ga", "Ga", "Ga", "Sb", "Sb", "Sb", "Sb", "Al", "Al", "Al", "Al", "Sb", "Sb", "Sb", "Sb", "Ga", "Ga", "Ga", "Ga", "Sb", "Sb", "Sb", "Sb", "Al", "Al", "Al", "Al", "Sb", "Sb", "Sb", "Sb", "Ga", "Ga", "Ga", "Ga", "Sb", "Sb", "Sb", "Sb", "Au", "Au", "Au", "Au", "Au", "Au", "Au", "Au", "Au", "Al", "Al", "Al", "Al", "Au", "Au", "Au", "Au", "Au", "Au", "Au", "Au", "Al", "Au", "Au", "Au", "Au", "Au", "Au", "Au", "Au", "Au", "Au", "Au", "Au", "Au", "Au", "Au", "Au", "Au", "Au", "Au", "Au", "Au", "Au", "Au", "Au", "Au", "Au", "Au"], "cartesian_positions_angstrom": [[8.181, 6.211, -15.35], [2.407, 3.266, -15.353], [5.206, 0.358, -15.068], [2.325, 6.344, -14.787], [-0.528, 0.147, -15.077], [4.992, 3.197, -14.881], [8.438, 3.591, -14.769], [5.456, 6.207, -14.942], [2.329, 0.569, -14.956], [2.216, 4.174, -12.914], [6.984, 1.73, -13.182], [0.911, 1.903, -13.22], [2.27, 8.025, -12.728], [8.782, 6.171, -12.861], [6.567, 7.791, -13.148], [4.403, 3.094, -12.251], [6.453, 4.507, -12.838], [4.243, 6.31, -12.416], [4.472, 0.53, -12.239], [0.041, 8.76, -11.661], [2.24, 1.895, -10.984], [6.628, 6.582, -10.837], [2.072, 6.367, -10.715], [6.383, 2.59, -10.614], [0.03, 2.174, -9.371], [8.677, 6.537, -9.141], [4.39, 6.515, -9.307], [4.221, 2.196, -9.147], [0.002, 0.08, -7.708], [0.012, 4.285, -7.706], [4.363, -0.04, -7.709], [4.345, 4.399, -7.683], [6.537, 8.716, -6.152], [6.537, 4.358, -6.152], [2.179, 0.0, -6.152], [2.179, 4.358, -6.152], [6.537, 6.537, -4.608], [6.537, 2.179, -4.608], [2.179, 6.537, -4.608], [2.179, 2.179, -4.608], [8.716, 6.537, -3.064], [0.0, 2.179, -3.064], [4.358, 6.537, -3.064], [4.358, 2.179, -3.064], [0.0, 0.0, -1.532], [0.0, 4.358, -1.532], [4.358, 0.0, -1.532], [4.358, 4.358, -1.532], [6.537, 8.716, 0.0], [6.537, 4.358, 0.0], [2.179, 0.0, 0.0], [2.179, 4.358, 0.0], [6.537, 6.537, 1.544], [6.537, 2.179, 1.544], [2.179, 6.537, 1.544], [2.179, 2.179, 1.544], [8.716, 6.537, 3.088], [0.0, 2.179, 3.088], [4.358, 6.537, 3.088], [4.358, 2.179, 3.088], [0.0, 0.0, 4.62], [0.0, 4.358, 4.62], [4.358, 0.0, 4.62], [4.358, 4.358, 4.62], [6.537, 8.716, 6.152], [6.537, 4.358, 6.152], [2.179, 0.0, 6.152], [2.179, 4.358, 6.152], [6.551, 6.525, 7.689], [6.549, 2.187, 7.716], [2.148, 6.529, 7.675], [2.162, 2.189, 7.688], [4.338, 6.5, 9.17], [4.333, 2.211, 9.22], [0.001, 6.479, 9.26], [0.021, 2.249, 9.293], [8.676, -0.0, 10.701], [4.21, 8.69, 10.656], [4.397, 4.385, 10.784], [0.156, 4.383, 10.978], [6.403, 0.022, 12.138], [2.068, 8.42, 12.335], [6.562, 4.468, 12.363], [2.408, 4.302, 12.567], [3.095, 1.864, 13.571], [6.077, 2.157, 13.708], [3.276, 6.45, 14.069], [6.229, 6.7, 13.846], [0.179, 1.135, 14.111], [0.43, 7.032, 14.309], [1.618, 2.928, 15.669], [4.632, 8.624, 15.206], [5.962, 4.475, 15.436], [7.373, 8.322, 15.641], [4.367, 2.474, 15.729], [7.656, 2.57, 15.79], [1.687, 5.44, 15.814], [5.978, 6.753, 17.189], [0.19, 6.96, 17.305], [3.373, 4.155, 17.442], [6.077, 1.134, 17.386], [0.242, 1.029, 17.469], [3.157, 7.004, 17.175], [3.076, 1.072, 17.449], [-0.011, 4.144, 17.508], [6.039, 4.073, 17.93], [7.471, 5.527, 19.592], [7.472, 2.566, 19.584], [7.475, 8.358, 19.55], [4.587, 5.539, 19.572], [4.599, 2.571, 19.539], [4.598, 8.36, 19.479], [1.692, 5.478, 19.498], [1.676, 2.569, 19.554], [1.705, 8.342, 19.532], [6.041, 4.048, 21.737], [6.016, 1.108, 21.635], [6.032, 6.919, 21.676], [3.133, 4.043, 21.621], [3.135, 1.117, 21.648], [3.144, 6.937, 21.679], [0.233, 4.03, 21.672], [0.231, 1.108, 21.653], [0.254, 6.912, 21.624], [4.568, 2.584, 23.721], [4.562, 8.375, 23.802], [4.599, 5.532, 23.875], [1.642, 2.615, 23.767], [1.702, 8.358, 23.759], [1.744, 5.498, 23.822], [7.498, 2.578, 23.773], [7.474, 8.341, 23.683], [7.54, 5.416, 23.883]]}, "structure_relaxed_in_r2scan": {"lattice_angstrom": [[8.716, 0.0, 0.0], [0.0, 8.716, 0.0], [0.778, 0.787, 40.746]], "species": ["Al", "Al", "Au", "Au", "Au", "Au", "Au", "Au", "Au", "Au", "Au", "Al", "Al", "Au", "Al", "Al", "Au", "Au", "Au", "Au", "Au", "Au", "Au", "Au", "Sb", "Sb", "Sb", "Sb", "Ga", "Ga", "Ga", "Ga", "Sb", "Sb", "Sb", "Sb", "Al", "Al", "Al", "Al", "Sb", "Sb", "Sb", "Sb", "Ga", "Ga", "Ga", "Ga", "Sb", "Sb", "Sb", "Sb", "Al", "Al", "Al", "Al", "Sb", "Sb", "Sb", "Sb", "Ga", "Ga", "Ga", "Ga", "Sb", "Sb", "Sb", "Sb", "Al", "Al", "Al", "Al", "Sb", "Sb", "Sb", "Sb", "Ga", "Ga", "Ga", "Ga", "Sb", "Sb", "Sb", "Sb", "Au", "Au", "Au", "Au", "Au", "Au", "Au", "Au", "Au", "Al", "Al", "Al", "Al", "Au", "Au", "Au", "Au", "Au", "Au", "Au", "Au", "Al", "Au", "Au", "Au", "Au", "Au", "Au", "Au", "Au", "Au", "Au", "Au", "Au", "Au", "Au", "Au", "Au", "Au", "Au", "Au", "Au", "Au", "Au", "Au", "Au", "Au", "Au", "Au"], "cartesian_positions_angstrom": [[8.211, 6.194, -15.256], [2.385, 3.216, -15.289], [5.173, 0.362, -15.027], [2.332, 6.347, -14.716], [-0.561, 0.132, -15.024], [4.98, 3.206, -14.828], [8.451, 3.608, -14.682], [5.462, 6.224, -14.894], [2.308, 0.553, -14.925], [2.214, 4.19, -12.876], [6.907, 1.748, -13.189], [0.931, 1.892, -13.214], [2.217, 8.03, -12.674], [8.819, 6.245, -12.76], [6.596, 7.785, -13.086], [4.41, 3.073, -12.214], [6.482, 4.544, -12.812], [4.252, 6.309, -12.374], [4.452, 0.481, -12.232], [-0.014, 8.864, -11.608], [2.273, 1.914, -10.982], [6.632, 6.572, -10.788], [2.106, 6.298, -10.704], [6.394, 2.647, -10.593], [0.036, 2.169, -9.385], [8.72, 6.525, -9.154], [4.389, 6.529, -9.284], [4.223, 2.213, -9.156], [0.009, 0.078, -7.72], [0.01, 4.278, -7.712], [4.363, -0.024, -7.713], [4.342, 4.404, -7.68], [6.537, 8.716, -6.152], [6.537, 4.358, -6.152], [2.179, 0.0, -6.152], [2.179, 4.358, -6.152], [6.537, 6.537, -4.608], [6.537, 2.179, -4.608], [2.179, 6.537, -4.608], [2.179, 2.179, -4.608], [8.716, 6.537, -3.064], [0.0, 2.179, -3.064], [4.358, 6.537, -3.064], [4.358, 2.179, -3.064], [0.0, 0.0, -1.532], [0.0, 4.358, -1.532], [4.358, 0.0, -1.532], [4.358, 4.358, -1.532], [6.537, 8.716, 0.0], [6.537, 4.358, 0.0], [2.179, 0.0, 0.0], [2.179, 4.358, 0.0], [6.537, 6.537, 1.544], [6.537, 2.179, 1.544], [2.179, 6.537, 1.544], [2.179, 2.179, 1.544], [8.716, 6.537, 3.088], [0.0, 2.179, 3.088], [4.358, 6.537, 3.088], [4.358, 2.179, 3.088], [0.0, 0.0, 4.62], [0.0, 4.358, 4.62], [4.358, 0.0, 4.62], [4.358, 4.358, 4.62], [6.537, 8.716, 6.152], [6.537, 4.358, 6.152], [2.179, 0.0, 6.152], [2.179, 4.358, 6.152], [6.541, 6.519, 7.704], [6.547, 2.191, 7.728], [2.143, 6.523, 7.692], [2.164, 2.195, 7.707], [4.33, 6.498, 9.212], [4.34, 2.204, 9.259], [-0.009, 6.454, 9.286], [0.015, 2.265, 9.314], [8.679, -0.003, 10.689], [4.186, 8.687, 10.708], [4.406, 4.375, 10.833], [0.175, 4.374, 11.04], [6.412, 0.017, 12.16], [2.018, 8.415, 12.339], [6.586, 4.503, 12.422], [2.423, 4.291, 12.636], [3.105, 1.835, 13.569], [6.031, 2.167, 13.693], [3.289, 6.465, 14.112], [6.246, 6.734, 13.918], [0.137, 1.144, 14.067], [0.445, 7.005, 14.36], [1.594, 2.921, 15.677], [4.636, 8.66, 15.204], [5.98, 4.474, 15.429], [7.425, 8.366, 15.662], [4.353, 2.485, 15.72], [7.641, 2.547, 15.78], [1.726, 5.407, 15.824], [5.985, 6.772, 17.14], [0.233, 6.955, 17.32], [3.374, 4.115, 17.452], [6.081, 1.154, 17.396], [0.266, 1.018, 17.498], [3.161, 7.003, 17.181], [3.075, 1.079, 17.485], [-0.045, 4.135, 17.498], [6.033, 4.079, 17.934], [7.47, 5.544, 19.564], [7.484, 2.558, 19.591], [7.472, 8.352, 19.529], [4.585, 5.551, 19.538], [4.603, 2.569, 19.553], [4.614, 8.353, 19.437], [1.697, 5.482, 19.463], [1.676, 2.575, 19.565], [1.717, 8.335, 19.557], [6.048, 4.078, 21.706], [6.013, 1.101, 21.61], [6.029, 6.924, 21.665], [3.138, 4.056, 21.595], [3.14, 1.113, 21.62], [3.15, 6.931, 21.646], [0.219, 4.047, 21.632], [0.225, 1.107, 21.637], [0.254, 6.901, 21.618], [4.565, 2.604, 23.638], [4.551, 8.383, 23.781], [4.596, 5.55, 23.861], [1.619, 2.625, 23.691], [1.696, 8.366, 23.724], [1.746, 5.5, 23.769], [7.491, 2.594, 23.733], [7.476, 8.348, 23.638], [7.548, 5.415, 23.869]]}}, {"contact_face": "(110)", "contact_strains_percent": [5.7, -0.4], "area_angstrom2": 76.0, "formula": "Al23Au53Ga16Sb32", "electron_barrier_eV": 0.57, "hole_barrier_eV": 0.28, "interface_energy_J_per_m2": -0.06, "rough_electron_barriers_at_the_semiconductors_upper_and_lower_faces_from_the_field_in_its_middle_eV": [0.65, 0.48], "k_mesh": [4, 4, 1], "largest_force_eV_per_angstrom": 0.073, "relaxation_settled": true, "thickest_mixed_layer_angstrom": 3.5, "contact_atoms": 53, "contact_atoms_over_3.6_angstrom_from_the_semiconductors": 20, "structure_from_the_learned_potential": {"lattice_angstrom": [[8.716, 0.0, 0.0], [0.0, 8.716, 0.0], [0.857, -2.003, 38.984]], "species": ["Au", "Au", "Au", "Au", "Au", "Au", "Al", "Au", "Au", "Au", "Au", "Al", "Au", "Al", "Al", "Al", "Au", "Au", "Au", "Au", "Au", "Au", "Au", "Au", "Sb", "Sb", "Sb", "Sb", "Ga", "Ga", "Ga", "Ga", "Sb", "Sb", "Sb", "Sb", "Al", "Al", "Al", "Al", "Sb", "Sb", "Sb", "Sb", "Ga", "Ga", "Ga", "Ga", "Sb", "Sb", "Sb", "Sb", "Al", "Al", "Al", "Al", "Sb", "Sb", "Sb", "Sb", "Ga", "Ga", "Ga", "Ga", "Sb", "Sb", "Sb", "Sb", "Al", "Al", "Al", "Al", "Sb", "Sb", "Sb", "Sb", "Ga", "Ga", "Ga", "Ga", "Sb", "Sb", "Sb", "Sb", "Al", "Al", "Al", "Al", "Au", "Au", "Au", "Au", "Al", "Al", "Au", "Au", "Au", "Au", "Au", "Au", "Au", "Au", "Au", "Au", "Au", "Au", "Au", "Au", "Au", "Au", "Au", "Au", "Au", "Au", "Au", "Au", "Au", "Au", "Au", "Au", "Au", "Au", "Au", "Au"], "cartesian_positions_angstrom": [[3.476, 0.416, -15.243], [3.303, 3.316, -15.209], [7.887, 0.37, -15.101], [7.91, 6.174, -15.044], [7.823, 3.246, -15.121], [3.179, 6.264, -14.926], [1.159, 4.578, -14.149], [5.473, 4.751, -14.034], [5.741, 7.59, -13.777], [5.572, 1.822, -13.717], [1.572, 8.16, -13.33], [2.962, 1.841, -13.142], [0.388, 2.021, -12.773], [7.815, 8.484, -12.537], [3.931, 6.204, -12.429], [7.319, 3.863, -12.537], [0.035, 5.944, -12.243], [2.287, 4.193, -11.938], [4.272, 0.073, -11.75], [5.029, 4.067, -11.368], [6.717, 1.716, -11.061], [6.469, 7.006, -10.881], [2.227, 7.027, -10.702], [2.234, 1.616, -10.607], [4.528, 2.166, -9.312], [8.67, 6.552, -9.295], [8.706, 2.095, -9.254], [4.403, 6.6, -9.177], [-0.013, -0.026, -7.686], [-0.013, 4.338, -7.761], [4.384, 0.034, -7.645], [4.361, 4.342, -7.704], [6.537, 8.716, -6.152], [6.537, 4.358, -6.152], [2.179, 0.0, -6.152], [2.179, 4.358, -6.152], [6.537, 6.537, -4.608], [6.537, 2.179, -4.608], [2.179, 6.537, -4.608], [2.179, 2.179, -4.608], [8.716, 6.537, -3.064], [0.0, 2.179, -3.064], [4.358, 6.537, -3.064], [4.358, 2.179, -3.064], [0.0, 0.0, -1.532], [0.0, 4.358, -1.532], [4.358, 0.0, -1.532], [4.358, 4.358, -1.532], [6.537, 8.716, 0.0], [6.537, 4.358, 0.0], [2.179, 0.0, 0.0], [2.179, 4.358, 0.0], [6.537, 6.537, 1.544], [6.537, 2.179, 1.544], [2.179, 6.537, 1.544], [2.179, 2.179, 1.544], [8.716, 6.537, 3.088], [0.0, 2.179, 3.088], [4.358, 6.537, 3.088], [4.358, 2.179, 3.088], [0.0, 0.0, 4.62], [0.0, 4.358, 4.62], [4.358, 0.0, 4.62], [4.358, 4.358, 4.62], [6.537, 8.716, 6.152], [6.537, 4.358, 6.152], [2.179, 0.0, 6.152], [2.179, 4.358, 6.152], [6.533, 6.533, 7.696], [6.533, 2.183, 7.698], [2.176, 6.534, 7.697], [2.176, 2.182, 7.7], [4.355, 6.521, 9.236], [8.712, 6.522, 9.234], [4.356, 2.189, 9.242], [-0.005, 2.188, 9.24], [4.355, 8.71, 10.759], [8.712, 8.71, 10.759], [4.352, 4.357, 10.816], [-0.001, 4.357, 10.811], [2.176, 8.703, 12.277], [6.534, 8.704, 12.282], [6.537, 4.362, 12.35], [2.174, 4.364, 12.358], [2.172, 2.133, 13.898], [6.537, 2.14, 13.899], [2.175, 6.58, 13.936], [6.539, 6.572, 13.933], [4.355, 1.704, 15.117], [8.713, 1.692, 15.124], [4.357, 6.868, 15.17], [-0.005, 6.878, 15.179], [-0.005, 4.268, 15.725], [4.36, 4.269, 15.742], [2.18, 8.623, 16.317], [6.543, 8.621, 16.358], [6.535, 5.677, 16.592], [2.174, 5.678, 16.587], [6.534, 2.85, 16.554], [2.175, 2.854, 16.551], [-0.006, 1.266, 18.007], [4.353, 1.272, 17.989], [-0.009, 7.173, 18.076], [4.361, 7.176, 18.051], [8.713, 4.239, 18.234], [4.345, 4.24, 18.252], [2.155, 2.746, 19.469], [6.526, 2.745, 19.445], [2.167, 5.688, 19.55], [6.532, 5.688, 19.547], [2.175, 8.578, 19.396], [6.526, 8.577, 19.446], [8.699, 4.235, 21.055], [4.322, 4.241, 21.093], [8.72, 7.132, 20.962], [4.331, 7.135, 20.904], [8.692, 1.292, 20.905], [4.314, 1.318, 20.869], [6.526, 5.652, 22.4], [2.136, 5.704, 22.472], [6.51, 8.561, 22.357], [2.102, 8.567, 22.366], [6.504, 2.734, 22.239], [2.108, 2.765, 22.313]]}, "structure_relaxed_in_r2scan": {"lattice_angstrom": [[8.716, 0.0, 0.0], [0.0, 8.716, 0.0], [0.945, -2.066, 38.893]], "species": ["Au", "Au", "Au", "Au", "Au", "Au", "Al", "Au", "Au", "Au", "Au", "Al", "Au", "Al", "Al", "Al", "Au", "Au", "Au", "Au", "Au", "Au", "Au", "Au", "Sb", "Sb", "Sb", "Sb", "Ga", "Ga", "Ga", "Ga", "Sb", "Sb", "Sb", "Sb", "Al", "Al", "Al", "Al", "Sb", "Sb", "Sb", "Sb", "Ga", "Ga", "Ga", "Ga", "Sb", "Sb", "Sb", "Sb", "Al", "Al", "Al", "Al", "Sb", "Sb", "Sb", "Sb", "Ga", "Ga", "Ga", "Ga", "Sb", "Sb", "Sb", "Sb", "Al", "Al", "Al", "Al", "Sb", "Sb", "Sb", "Sb", "Ga", "Ga", "Ga", "Ga", "Sb", "Sb", "Sb", "Sb", "Al", "Al", "Al", "Al", "Au", "Au", "Au", "Au", "Al", "Al", "Au", "Au", "Au", "Au", "Au", "Au", "Au", "Au", "Au", "Au", "Au", "Au", "Au", "Au", "Au", "Au", "Au", "Au", "Au", "Au", "Au", "Au", "Au", "Au", "Au", "Au", "Au", "Au", "Au", "Au"], "cartesian_positions_angstrom": [[3.456, 0.442, -15.236], [3.252, 3.305, -15.226], [7.868, 0.328, -15.078], [7.923, 6.148, -14.998], [7.757, 3.196, -15.12], [3.104, 6.306, -14.861], [1.115, 4.455, -14.091], [5.426, 4.76, -14.057], [5.753, 7.569, -13.757], [5.562, 1.852, -13.71], [1.665, 8.201, -13.195], [2.971, 1.875, -13.112], [0.405, 2.057, -12.718], [7.837, 8.518, -12.516], [3.919, 6.223, -12.4], [7.324, 3.931, -12.553], [0.07, 5.966, -12.229], [2.323, 4.177, -11.895], [4.316, 0.1, -11.718], [5.063, 4.118, -11.358], [6.754, 1.769, -11.065], [6.503, 7.032, -10.881], [2.254, 6.976, -10.638], [2.264, 1.606, -10.573], [4.56, 2.165, -9.314], [8.679, 6.54, -9.3], [8.735, 2.092, -9.243], [4.456, 6.565, -9.186], [-0.014, -0.039, -7.685], [-0.026, 4.33, -7.759], [4.382, 0.018, -7.662], [4.354, 4.329, -7.699], [6.537, 8.716, -6.152], [6.537, 4.358, -6.152], [2.179, 0.0, -6.152], [2.179, 4.358, -6.152], [6.537, 6.537, -4.608], [6.537, 2.179, -4.608], [2.179, 6.537, -4.608], [2.179, 2.179, -4.608], [8.716, 6.537, -3.064], [0.0, 2.179, -3.064], [4.358, 6.537, -3.064], [4.358, 2.179, -3.064], [0.0, 0.0, -1.532], [0.0, 4.358, -1.532], [4.358, 0.0, -1.532], [4.358, 4.358, -1.532], [6.537, 8.716, 0.0], [6.537, 4.358, 0.0], [2.179, 0.0, 0.0], [2.179, 4.358, 0.0], [6.537, 6.537, 1.544], [6.537, 2.179, 1.544], [2.179, 6.537, 1.544], [2.179, 2.179, 1.544], [8.716, 6.537, 3.088], [0.0, 2.179, 3.088], [4.358, 6.537, 3.088], [4.358, 2.179, 3.088], [0.0, 0.0, 4.62], [0.0, 4.358, 4.62], [4.358, 0.0, 4.62], [4.358, 4.358, 4.62], [6.537, 8.716, 6.152], [6.537, 4.358, 6.152], [2.179, 0.0, 6.152], [2.179, 4.358, 6.152], [6.529, 6.535, 7.705], [6.531, 2.181, 7.708], [2.172, 6.535, 7.707], [2.172, 2.181, 7.71], [4.35, 6.526, 9.257], [8.706, 6.527, 9.252], [4.351, 2.186, 9.261], [-0.01, 2.187, 9.26], [4.346, 8.711, 10.78], [8.703, 8.711, 10.776], [4.346, 4.358, 10.817], [-0.012, 4.361, 10.813], [2.161, 8.704, 12.317], [6.524, 8.71, 12.319], [6.524, 4.366, 12.355], [2.163, 4.362, 12.352], [2.152, 2.154, 13.917], [6.524, 2.159, 13.923], [2.156, 6.553, 13.952], [6.522, 6.563, 13.953], [4.337, 1.752, 15.124], [8.698, 1.726, 15.143], [4.338, 6.864, 15.176], [-0.026, 6.883, 15.19], [-0.012, 4.305, 15.731], [4.338, 4.313, 15.78], [2.196, 8.649, 16.339], [6.577, 8.635, 16.382], [6.518, 5.702, 16.664], [2.149, 5.704, 16.643], [6.525, 2.892, 16.576], [2.174, 2.9, 16.582], [0.011, 1.26, 18.021], [4.371, 1.269, 17.983], [-0.006, 7.175, 18.118], [4.355, 7.18, 18.061], [8.702, 4.244, 18.255], [4.343, 4.233, 18.309], [2.155, 2.742, 19.439], [6.547, 2.737, 19.403], [2.171, 5.683, 19.532], [6.536, 5.671, 19.552], [2.189, 8.577, 19.373], [6.537, 8.575, 19.416], [8.73, 4.22, 21.068], [4.344, 4.244, 21.134], [8.743, 7.107, 20.942], [4.358, 7.135, 20.856], [8.732, 1.277, 20.867], [4.317, 1.311, 20.802], [6.563, 5.632, 22.354], [2.178, 5.679, 22.422], [6.52, 8.55, 22.273], [2.095, 8.522, 22.308], [6.523, 2.691, 22.146], [2.153, 2.73, 22.271]]}}, {"contact_face": "(110)", "contact_strains_percent": [5.7, -0.4], "area_angstrom2": 76.0, "formula": "Al21Au49Ga17Sb32", "electron_barrier_eV": 0.54, "hole_barrier_eV": 0.3, "interface_energy_J_per_m2": -0.06, "k_mesh": [4, 2, 1], "largest_force_eV_per_angstrom": 0.072, "relaxation_settled": true, "thickest_mixed_layer_angstrom": 4.4, "contact_atoms": 49, "contact_atoms_over_3.6_angstrom_from_the_semiconductors": 2, "structure_from_the_learned_potential": {"lattice_angstrom": [[4.358, 4.358, 0.0], [-8.716, 8.716, 0.0], [5.282, -1.377, 37.576]], "species": ["Al", "Al", "Au", "Au", "Au", "Au", "Al", "Au", "Al", "Au", "Au", "Au", "Au", "Al", "Au", "Au", "Au", "Au", "Au", "Au", "Au", "Au", "Sb", "Sb", "Sb", "Sb", "Ga", "Ga", "Ga", "Ga", "Sb", "Sb", "Sb", "Sb", "Al", "Al", "Al", "Al", "Sb", "Sb", "Sb", "Sb", "Ga", "Ga", "Ga", "Ga", "Sb", "Sb", "Sb", "Sb", "Al", "Al", "Al", "Al", "Sb", "Sb", "Sb", "Sb", "Ga", "Ga", "Ga", "Ga", "Sb", "Sb", "Sb", "Sb", "Al", "Al", "Al", "Al", "Sb", "Sb", "Sb", "Sb", "Ga", "Ga", "Ga", "Ga", "Sb", "Sb", "Sb", "Sb", "Au", "Au", "Au", "Au", "Au", "Al", "Au", "Au", "Au", "Au", "Ga", "Au", "Al", "Au", "Au", "Au", "Au", "Al", "Al", "Au", "Au", "Au", "Au", "Au", "Au", "Au", "Au", "Au", "Au", "Au", "Au", "Au", "Au", "Au", "Au", "Au", "Au"], "cartesian_positions_angstrom": [[-6.64, 7.312, -15.132], [1.002, 3.821, -15.061], [-4.534, 9.369, -14.63], [-3.731, 4.389, -14.669], [-0.846, 1.612, -14.606], [-1.774, 6.637, -14.404], [-2.355, 8.912, -13.286], [0.948, 6.164, -13.428], [-6.675, 9.628, -13.141], [2.583, 3.498, -13.156], [-5.006, 6.605, -13.173], [-3.446, 11.651, -12.92], [-0.286, 3.72, -12.778], [-2.373, 5.129, -12.434], [-0.254, 8.35, -11.962], [-4.46, 9.012, -11.767], [-0.147, 0.981, -11.831], [-2.435, 7.142, -10.831], [-2.208, 3.014, -10.9], [1.484, 4.684, -10.787], [-6.499, 10.661, -10.667], [-2.12, 10.302, -10.714], [-0.106, 6.626, -9.419], [-0.1, 2.225, -9.264], [-4.282, 10.832, -9.229], [-4.418, 6.553, -9.177], [0.031, 8.699, -7.694], [-4.376, 8.717, -7.647], [0.003, 0.013, -7.72], [-0.005, 4.448, -7.741], [-2.179, 8.716, -6.152], [-6.537, 8.716, -6.152], [2.179, 4.358, -6.152], [-2.179, 4.358, -6.152], [-2.179, 6.537, -4.608], [-2.179, 10.896, -4.608], [2.179, 2.179, -4.608], [2.179, 6.537, -4.608], [0.0, 6.537, -3.064], [-4.358, 6.537, -3.064], [-4.358, 10.896, -3.064], [0.0, 2.179, -3.064], [0.0, 8.716, -1.532], [-4.358, 8.716, -1.532], [0.0, 0.0, -1.532], [0.0, 4.358, -1.532], [-2.179, 8.716, 0.0], [-6.537, 8.716, 0.0], [2.179, 4.358, 0.0], [-2.179, 4.358, 0.0], [-2.179, 6.537, 1.544], [-2.179, 10.896, 1.544], [2.179, 2.179, 1.544], [2.179, 6.537, 1.544], [0.0, 6.537, 3.088], [-4.358, 6.537, 3.088], [-4.358, 10.896, 3.088], [0.0, 2.179, 3.088], [0.0, 8.716, 4.62], [-4.358, 8.716, 4.62], [0.0, 0.0, 4.62], [0.0, 4.358, 4.62], [-2.179, 8.716, 6.152], [-6.537, 8.716, 6.152], [2.179, 4.358, 6.152], [-2.179, 4.358, 6.152], [-2.151, 6.541, 7.694], [-2.186, 10.893, 7.688], [2.212, 2.178, 7.692], [2.142, 6.536, 7.689], [-0.006, 2.156, 9.178], [-4.351, 6.538, 9.195], [-4.337, 10.84, 9.269], [-0.005, 6.587, 9.289], [-0.131, 4.32, 10.703], [-4.36, 13.069, 10.734], [-4.354, 8.632, 10.826], [-4.403, 4.458, 10.84], [2.113, 4.294, 12.14], [-6.558, 8.628, 12.346], [-2.203, 4.478, 12.346], [-2.191, 8.736, 12.433], [1.764, 6.52, 13.604], [-6.203, 10.93, 13.793], [-1.674, 6.602, 13.956], [-2.55, 10.83, 14.066], [-5.007, 8.607, 14.74], [2.643, 4.505, 14.936], [0.206, 5.064, 15.447], [-2.684, 4.245, 15.403], [-7.882, 8.761, 15.571], [-1.181, 8.771, 15.613], [-3.962, 6.539, 15.774], [-0.627, 2.376, 15.726], [-4.644, 10.838, 15.954], [1.788, 3.181, 16.973], [-2.217, 10.995, 17.07], [-1.634, 6.249, 17.119], [-4.296, 8.692, 17.392], [0.456, 7.926, 17.508], [3.58, 5.089, 17.663], [-1.254, 3.328, 18.377], [-7.012, 9.244, 18.448], [-4.073, 6.156, 18.646], [1.004, 5.558, 18.482], [-4.733, 11.322, 18.6], [-1.819, 8.526, 18.767], [3.576, 5.232, 20.177], [-2.2, 11.044, 20.011], [0.731, 8.067, 20.087], [1.328, 3.018, 19.939], [-4.327, 8.79, 20.15], [-1.532, 5.835, 19.948], [-4.779, 11.422, 21.496], [-1.795, 8.436, 21.76], [1.047, 5.482, 21.489], [-6.907, 9.223, 21.363], [-4.065, 6.29, 21.691], [-1.097, 3.396, 21.589]]}, "structure_relaxed_in_r2scan": {"lattice_angstrom": [[4.358, 4.358, 0.0], [-8.716, 8.716, 0.0], [5.292, -1.351, 37.543]], "species": ["Al", "Al", "Au", "Au", "Au", "Au", "Al", "Au", "Al", "Au", "Au", "Au", "Au", "Al", "Au", "Au", "Au", "Au", "Au", "Au", "Au", "Au", "Sb", "Sb", "Sb", "Sb", "Ga", "Ga", "Ga", "Ga", "Sb", "Sb", "Sb", "Sb", "Al", "Al", "Al", "Al", "Sb", "Sb", "Sb", "Sb", "Ga", "Ga", "Ga", "Ga", "Sb", "Sb", "Sb", "Sb", "Al", "Al", "Al", "Al", "Sb", "Sb", "Sb", "Sb", "Ga", "Ga", "Ga", "Ga", "Sb", "Sb", "Sb", "Sb", "Al", "Al", "Al", "Al", "Sb", "Sb", "Sb", "Sb", "Ga", "Ga", "Ga", "Ga", "Sb", "Sb", "Sb", "Sb", "Au", "Au", "Au", "Au", "Au", "Al", "Au", "Au", "Au", "Au", "Ga", "Au", "Al", "Au", "Au", "Au", "Au", "Al", "Al", "Au", "Au", "Au", "Au", "Au", "Au", "Au", "Au", "Au", "Au", "Au", "Au", "Au", "Au", "Au", "Au", "Au", "Au"], "cartesian_positions_angstrom": [[-6.664, 7.305, -15.082], [0.945, 3.783, -15.031], [-4.534, 9.345, -14.63], [-3.716, 4.386, -14.662], [-0.879, 1.721, -14.593], [-1.803, 6.65, -14.35], [-2.352, 8.982, -13.231], [0.924, 6.136, -13.487], [-6.67, 9.64, -13.132], [2.601, 3.523, -13.19], [-4.947, 6.627, -13.105], [-3.39, 11.677, -12.813], [-0.263, 3.756, -12.7], [-2.382, 5.105, -12.411], [-0.251, 8.287, -11.987], [-4.475, 9.114, -11.774], [-0.171, 0.968, -11.823], [-2.49, 7.175, -10.882], [-2.182, 3.001, -10.88], [1.532, 4.681, -10.728], [-6.514, 10.655, -10.663], [-2.079, 10.237, -10.682], [-0.113, 6.645, -9.45], [-0.068, 2.23, -9.236], [-4.273, 10.78, -9.232], [-4.398, 6.545, -9.157], [0.024, 8.695, -7.692], [-4.367, 8.693, -7.631], [0.003, -0.004, -7.734], [-0.011, 4.466, -7.742], [-2.179, 8.716, -6.152], [-6.537, 8.716, -6.152], [2.179, 4.358, -6.152], [-2.179, 4.358, -6.152], [-2.179, 6.537, -4.608], [-2.179, 10.896, -4.608], [2.179, 2.179, -4.608], [2.179, 6.537, -4.608], [0.0, 6.537, -3.064], [-4.358, 6.537, -3.064], [-4.358, 10.896, -3.064], [0.0, 2.179, -3.064], [0.0, 8.716, -1.532], [-4.358, 8.716, -1.532], [0.0, 0.0, -1.532], [0.0, 4.358, -1.532], [-2.179, 8.716, 0.0], [-6.537, 8.716, 0.0], [2.179, 4.358, 0.0], [-2.179, 4.358, 0.0], [-2.179, 6.537, 1.544], [-2.179, 10.896, 1.544], [2.179, 2.179, 1.544], [2.179, 6.537, 1.544], [0.0, 6.537, 3.088], [-4.358, 6.537, 3.088], [-4.358, 10.896, 3.088], [0.0, 2.179, 3.088], [0.0, 8.716, 4.62], [-4.358, 8.716, 4.62], [0.0, 0.0, 4.62], [0.0, 4.358, 4.62], [-2.179, 8.716, 6.152], [-6.537, 8.716, 6.152], [2.179, 4.358, 6.152], [-2.179, 4.358, 6.152], [-2.159, 6.539, 7.703], [-2.178, 10.897, 7.692], [2.205, 2.178, 7.698], [2.156, 6.534, 7.703], [0.006, 2.154, 9.21], [-4.354, 6.534, 9.217], [-4.337, 10.836, 9.264], [-0.005, 6.585, 9.29], [-0.135, 4.333, 10.713], [-4.36, 13.053, 10.739], [-4.342, 8.646, 10.828], [-4.41, 4.435, 10.841], [2.117, 4.281, 12.119], [-6.537, 8.608, 12.338], [-2.218, 4.455, 12.324], [-2.197, 8.738, 12.44], [1.821, 6.507, 13.6], [-6.192, 10.914, 13.759], [-1.772, 6.579, 13.951], [-2.567, 10.819, 14.076], [-5.008, 8.598, 14.729], [2.645, 4.467, 14.916], [0.204, 5.072, 15.437], [-2.583, 4.238, 15.443], [-7.874, 8.711, 15.551], [-1.041, 8.756, 15.52], [-3.959, 6.561, 15.799], [-0.559, 2.342, 15.725], [-4.663, 10.817, 15.935], [1.79, 3.182, 16.985], [-2.243, 10.896, 17.063], [-1.636, 6.318, 17.1], [-4.374, 8.693, 17.418], [0.47, 7.892, 17.493], [3.526, 5.085, 17.671], [-1.279, 3.297, 18.375], [-7.057, 9.254, 18.407], [-4.094, 6.15, 18.632], [0.969, 5.525, 18.477], [-4.738, 11.334, 18.593], [-1.81, 8.519, 18.802], [3.533, 5.281, 20.199], [-2.205, 11.055, 19.992], [0.753, 8.088, 20.067], [1.271, 3.012, 19.941], [-4.306, 8.765, 20.166], [-1.549, 5.832, 19.936], [-4.789, 11.486, 21.449], [-1.793, 8.492, 21.802], [0.996, 5.475, 21.475], [-6.906, 9.225, 21.293], [-4.008, 6.306, 21.714], [-1.089, 3.411, 21.644]]}}], "notes_on_the_results": {"notes": ["in all of its cells the two crystals have mixed, so the interface isn't abrupt: the barrier there is that of the mixed layer found, and not of the contact's own crystal and face, and the interface energy includes the heat of that reaction, as far as this thin cell and short search let it go", "the search could add or remove atoms at the chemical potentials given, as if from a reservoir, and the interface energy includes what that gained; had the two crystals been their only source, with pure elements left over or the alloy's proportions shifted, the same cells would give 0.05 J/m², or less if those elements reacted in turn", "along (001) this ordered alloy is a stack of pure planes, and the search tried only three of each face's four endings, so which parent compound's layer meets the contact, and a surplus of up to a plane, may come from that limit or from only a slight preference"]}, "run_times": ["structure search with the learned potential PET-MAD, 5 runs (62 to 133 atoms): 255 to 788 s each on 16 vCPUs (AMD EPYC, Intel Xeon).", "r²SCAN relaxation in our DFT code, 4 runs (62 to 133 atoms): 46 to 210 s each on 16 vCPUs (AMD EPYC).", "r²SCAN single point in our DFT code (62 atoms): 117 s on 16 vCPUs (AMD EPYC).", "r²SCAN single point in our DFT code, 3 runs (119 to 133 atoms): 160 to 891 s each on 16 vCPUs (AMD EPYC, Intel Xeon)."]}